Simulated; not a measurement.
{"formula": "Cu2CdGeTe3Se", "space_group": "Cm", "property": "relaxed structure and formation energy", "method": {"name": "r²SCAN+rVV10", "program": "dft", "known_error": "On compounds with a large volume per atom in our tests, it missed measured formation enthalpies by 0.06 eV per atom and volumes by 1.7% on average. Its competing phases and elements may have used one too. Put on one zero, their energies agreed within 0.13 meV per atom in nine of ten, but about one magnetic run in fifty ended in another state."}, "notes": ["A learned potential took the relaxation's first steps, and DFT finished it. No distortion of lower symmetry was looked for, except any that an order of spins or orbitals brings, so the crystal may be unstable against one.", "The hull is built from a list of measured and predicted phases of these elements, in the same method. Most of those were relaxed by a learned potential and then loosely by DFT, which in a few left the potential's cell as it was.", "In our tests the cohesive energies of 22 transition metals missed by 0.4 eV per atom on average, and a compound carries its elements' errors in proportion.", "A label such as Te1 counts that element's sites, in the structure's order.", "The formation energy is relative to fcc Cu, hcp Cd, diamond Ge, trigonal Te and trigonal Se.", "Our list of phases has no other structure of this formula, so none was compared.", "r²SCAN+rVV10 puts Cu's and Ag's filled d levels too high, so such a compound's gap is typically 0.6 to 1.1 eV too narrow, and can close.", "With spin–orbit coupling a gap in r²SCAN+rVV10 is usually too narrow, so it needn't be nearer the real one than the gap without."], "caution": "Some of these results are doubtful; see the notes after them.", "values": {"formation_energy_eV_per_atom": -0.241, "energy_above_hull_meV_per_atom": 25, "cohesive_energy_eV_per_atom": 3.22, "band_gap_eV": 0.11, "gap_is_direct": false, "least_direct_gap_eV": 0.17, "density_g_per_cm3": 6.0, "volume_Å3_per_atom": 26.75, "magnetic_order": "none", "formation_energy_with_spin_orbit_eV_per_atom": -0.236, "band_gap_with_spin_orbit_eV": 0.0, "states_at_fermi_level_with_spin_orbit_per_eV_per_atom": 0.006, "dimensions_of_bonding": 3, "is_polar": true, "nearest_neighbours_Å": {"Cu–Se": 2.4, "Ge–Se": 2.43, "Cu–Te": 2.55, "Cd–Se": 2.67}, "neighbours": {"Cu": "1 Se at 2.40 Å and 3 Te (2 at 2.55 and 1 at 2.57 Å) [CuSeTe₃ tetrahedron, angles 101 to 119°]", "Cd": "1 Se at 2.67 Å and 3 Te (2 at 2.81 and 1 at 2.83 Å) [CdSeTe₃ tetrahedron]", "Ge": "1 Se at 2.43 Å and 3 Te (2 at 2.61 and 1 at 2.63 Å) [GeSeTe₃ tetrahedron, angles 102 to 115°]", "Te1": "2 Cu at 2.57 Å, 1 Ge at 2.63 Å and 1 Cd at 2.83 Å", "Te2": "2 Cu at 2.55 Å, 1 Ge at 2.61 Å and 1 Cd at 2.81 Å", "Se": "2 Cu at 2.40 Å, 1 Ge at 2.43 Å and 1 Cd at 2.67 Å"}, "shortest_distances_of_other_pairs_Å": {"Cu–Ge": 3.99}, "lowest_mixture_of_other_formulas": [{"formula": "Cu3GeTe4", "space_group": "I-42m", "share_of_atoms": 0.667, "formation_energy_eV_per_atom": -0.117, "structure_is_by_analogy": true}, {"formula": "CdSe", "space_group": "P6_3mc", "share_of_atoms": 0.25, "formation_energy_eV_per_atom": -0.726, "structure_is_from": "the Materials Project"}, {"formula": "GeTe", "space_group": "R-3m", "share_of_atoms": 0.083, "formation_energy_eV_per_atom": -0.069, "structure_is_from": "Alexandria"}], "energy_above_that_mixture_meV_per_atom": 25}, "structure": {"cell": {"a": 8.552, "b": 8.569, "c": 7.204, "beta": 125.82}, "sites": [["Cu", "4b", 0, 0.2371, 0], ["Cd", "2a", 0.4844, 0, 0.4763], ["Ge", "2a", 0.0068, 0, 0.4819], ["Te", "2a", 0.628, 0, 0.2081], ["Te", "4b", 0.1345, 0.2369, 0.7635], ["Se", "2a", 0.0988, 0, 0.2198]], "relaxed_in": "r²SCAN+rVV10", "before_relaxation": {"source": "a calculated one from the Open Quantum Materials Database", "space_group": "Cm", "cell": {"a": 8.7, "b": 8.7, "c": 7.326, "beta": 125.9}, "sites": [["Cu", "4b", 0, 0.2387, 0], ["Cd", "2a", 0.4828, 0, 0.4822], ["Ge", "2a", 0.0038, 0, 0.4813], ["Te", "2a", 0.6245, 0, 0.2112], ["Te", "4b", 0.1348, 0.2363, 0.7663], ["Se", "2a", 0.0963, 0, 0.2183]]}}, "notes_on_the_results": {"notes": ["The values with spin–orbit coupling rest on a further run, with no atom moved. All the others leave it out. The states at the Fermi level that it has with the coupling are averaged over about 0.1 eV, and the mesh of k-points doesn't resolve so few.", "With a gap as narrow as this crystal's, r²SCAN+rVV10 can put the wrong valley lowest, as it does in Ge.", "Through its 3 Te and 1 Se, Cu shares corners with 4 Cu (Cu–Se/Te–Cu 114 to 123°), 4 Cd and 4 Ge. Through its 3 Te and 1 Se, Cd shares corners with 8 Cu and 4 Ge. Through its 3 Te and 1 Se, Ge shares corners with 8 Cu and 4 Cd.", "No moments survive from a start with parallel spins.", "The band gap is indirect, from Γ to the zone-boundary point k = (1, 0, −0.5). The least direct gap lies at Γ. Here k is in the reciprocal axes of the conventional cell.", "With spin–orbit coupling any gap is at most 0.03 eV."]}, "run_times": {"relaxation_and_ground_state": ["The learned potential PET-MAD, first guess at the structure, which DFT may not use (8 atoms): 12 s on 4 vCPUs (AMD EPYC).", "r²SCAN+rVV10 single point, 6 runs (8 atoms): from 8 s (60 k-points, light settings) to 24 s (6×6×6 k-mesh) on 4 vCPUs (AMD EPYC), summing to 88 s.", "r²SCAN+rVV10 relaxation (8 atoms, 100 k-points, 6 steps): 10 s on 16 vCPUs (AMD EPYC).", "r²SCAN+rVV10 single point with band energies (8 atoms, 5×5×5 k-mesh, bands at 172 k-points): 16 s on 16 vCPUs (AMD EPYC).", "r²SCAN+rVV10 single point with band energies (8 atoms, 5×5×5 k-mesh, bands at 10 k-points): 14 s on 4 vCPUs (AMD EPYC).", "r²SCAN+rVV10+SOC single point with band energies (8 atoms, 60 k-points, bands at 11 k-points): 19 s on 16 vCPUs (AMD EPYC).", "r²SCAN+rVV10+SOC single point with density of states (8 atoms, 100 k-points, 800-point k-mesh for the density of states): 3.5 min on 16 vCPUs (AMD EPYC).", "Together these used 75 vCPU-minutes."]}}